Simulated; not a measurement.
{"series": "P2*, on the clean faces of conductors", "what_changes": "the face", "about": "These values are gathered from the members' own records, and the series may have further members that aren't given here. A pair of members is compared in the methods that have both. The methods disagree on it if two put it in opposite orders, each by more than any stated margin, and it's otherwise too close to tell if one is within that margin. Signs are counted likewise. A percentage is null where the mean size is within the margin. Agreement between methods doesn't show that they're right.", "quantities": [{"quantity": "the energy of 2 PH3(g) → P2* + 3 H2(g), in eV", "methods_and_checks": ["Plane-wave PAW DFT. rev-vdW-DF2 made the structures and vibrations, from starts that learned potentials proposed, and r²SCAN+rVV10, optB88-vdW and RPBE are single points on those structures. optB88-vdW is close kin to rev-vdW-DF2, so their agreement shows little, and RPBE has no dispersion, so it binds large fragments too weakly. A star marks what is adsorbed. Each fragment is alone in its cell on a clean face, where a film that grows is crowded and rough. Energies are electronic, with no zero-point energy unless they say so. Against 9 binding energies of H, O and small molecules on Ru, Rh and Ir, derived from measurements, the mean absolute error was 0.33 eV (29% of the mean size) in rev-vdW-DF2, 0.49 (43%) in r²SCAN+rVV10, 0.33 (29%) in optB88-vdW and 0.29 (25%) in RPBE. In rev-vdW-DF2, all of them were too strong. RPBE's error is mostly that of NH₃ and two alkanes, which it binds too weakly or not at all. In rev-vdW-DF2, 7 differences between them of over 0.2 eV (0.61 on average) were 25% off, and 100% had the right sign. So rev-vdW-DF2 missed our pass mark (0.2 eV and 25%, with differences under 50% off and 85% right in sign). Trends between faces are barely tested. No measured case had a halogen, a precursor or a large ligand, or was on Mo or a compound. No measured case had B, Si, P, a bare cluster or a C–C scission, and the error in an energy of formation grows with each atom."], "members": [{"member": "Al₃Sc(111)", "rev-vdW-DF2": -1.99, "r²SCAN+rVV10": -1.99, "optB88-vdW": -1.98, "RPBE": -1.29}, {"member": "Al₃Ta(110)", "rev-vdW-DF2": -2.08, "r²SCAN+rVV10": -2.09, "optB88-vdW": -2.06, "RPBE": -1.44}, {"member": "Al₃Ti(110)", "rev-vdW-DF2": -2.17, "r²SCAN+rVV10": -2.06, "optB88-vdW": -2.07, "RPBE": -1.44}, {"member": "C54-TiSi₂(111)", "note": "In DFT 1 of its 5 starts didn't stay whole, and the lowest of those became 2 P*, so this minimum may be a high and short-lived one, whose energy is no guide to how strongly the face binds it.", "rev-vdW-DF2": -1.5, "r²SCAN+rVV10": -1.3, "optB88-vdW": -1.34, "RPBE": -0.72}, {"member": "CoAl(110)", "rev-vdW-DF2": -2.41, "r²SCAN+rVV10": -2.59, "optB88-vdW": -2.26, "RPBE": -1.71}, {"member": "CoSi₂(111)", "note": "In DFT 1 of its 2 starts didn't stay whole, and the lowest of those became 2 P*, so this minimum may be a high and short-lived one, whose energy is no guide to how strongly the face binds it.", "rev-vdW-DF2": -1.52, "r²SCAN+rVV10": -1.56, "optB88-vdW": -1.39, "RPBE": -0.93}, {"member": "CsCl-type RuSi(110)", "rev-vdW-DF2": -1.71, "r²SCAN+rVV10": -1.67, "optB88-vdW": -1.5, "RPBE": -0.91}, {"member": "Ir(111)", "rev-vdW-DF2": -3.53, "r²SCAN+rVV10": -3.8, "optB88-vdW": -3.33, "RPBE": -2.69}, {"member": "Ir(211)", "note": "It has a pose 0.81 eV lower in rev-vdW-DF2 that counts as broken, though its P–P distance is only 3.10 Å, so its energy depends on where a bond is taken to end. In DFT 1 of its 3 starts didn't stay whole, and the lowest of those became 2 P*, so this minimum may be a high and short-lived one, whose energy is no guide to how strongly the face binds it.", "rev-vdW-DF2": -4.12, "r²SCAN+rVV10": -4.5, "optB88-vdW": -3.81, "RPBE": -3.13}, {"member": "IrAl(110)", "note": "It has P and P 2.72 Å apart, well beyond a single bond, so they're neighbours with at most a weak bond, and parting them may be no more than a hop.", "rev-vdW-DF2": -2.64, "r²SCAN+rVV10": -2.76, "optB88-vdW": -2.46, "RPBE": -1.94}, {"member": "IrSi(011)", "rev-vdW-DF2": -2.15, "r²SCAN+rVV10": -2.15, "optB88-vdW": -1.98, "RPBE": -1.4}, {"member": "MnP-type RhSi(011)", "rev-vdW-DF2": -1.63, "r²SCAN+rVV10": -1.56, "optB88-vdW": -1.52, "RPBE": -0.88}, {"member": "Mo(110)", "note": "In DFT 1 of its 2 starts didn't stay whole, and the lowest of those became 2 P*, so this minimum may be a high and short-lived one, whose energy is no guide to how strongly the face binds it.", "rev-vdW-DF2": -3.46, "r²SCAN+rVV10": -3.58, "optB88-vdW": -3.36, "RPBE": -2.73}, {"member": "Mo(321)", "note": "In DFT 1 of its 3 starts didn't stay whole, and the lowest of those became 2 P*, so this minimum may be a high and short-lived one, whose energy is no guide to how strongly the face binds it.", "rev-vdW-DF2": -3.82, "r²SCAN+rVV10": -4.05, "optB88-vdW": -3.67, "RPBE": -3.12}, {"member": "Mo₃Si(110)", "note": "It is 0.37 eV higher in rev-vdW-DF2 in the lowest pose found with no bond past the usual limit.", "rev-vdW-DF2": -2.41, "r²SCAN+rVV10": -2.29, "optB88-vdW": -2.28, "RPBE": -1.69}, {"member": "NbSi₂(10-12)", "note": "It moves an atom of the slab by 1.09 Å, so it doesn't simply lie on the face as that was cut.", "rev-vdW-DF2": -2.75, "r²SCAN+rVV10": -2.76, "optB88-vdW": -2.67, "RPBE": -1.95}, {"member": "NiAl(110)", "note": "In DFT 1 of its 4 starts didn't stay whole, and the lowest of those became 2 P*, so this minimum may be a high and short-lived one, whose energy is no guide to how strongly the face binds it.", "rev-vdW-DF2": -1.58, "r²SCAN+rVV10": -1.71, "optB88-vdW": -1.47, "RPBE": -0.9}, {"member": "NiSi(111)", "rev-vdW-DF2": -1.77, "r²SCAN+rVV10": -1.87, "optB88-vdW": -1.69, "RPBE": -1.17}, {"member": "PtSi(011)", "rev-vdW-DF2": -1.06, "r²SCAN+rVV10": -1.12, "optB88-vdW": -0.96, "RPBE": -0.44}, {"member": "Rh(111)", "note": "It has a pose 0.76 eV lower in rev-vdW-DF2 that counts as broken, though its P–P distance is only 3.11 Å, so its energy depends on where a bond is taken to end. In DFT 1 of its 3 starts didn't stay whole, and the lowest of those became 2 P*, so this minimum may be a high and short-lived one, whose energy is no guide to how strongly the face binds it.", "rev-vdW-DF2": -3.57, "r²SCAN+rVV10": -3.81, "optB88-vdW": -3.38, "RPBE": -2.68}, {"member": "Rh(211)", "note": "It has a pose 0.93 eV lower in rev-vdW-DF2 that counts as broken, though its P–P distance is only 3.03 Å, so its energy depends on where a bond is taken to end. In DFT 1 of its 3 starts didn't stay whole, and the lowest of those became 2 P*, so this minimum may be a high and short-lived one, whose energy is no guide to how strongly the face binds it.", "rev-vdW-DF2": -4.38, "r²SCAN+rVV10": -4.74, "optB88-vdW": -4.1, "RPBE": -3.35}, {"member": "RhAl(110)", "note": "It has P and P 2.50 Å apart, well beyond a single bond, so they're neighbours with at most a weak bond, and parting them may be no more than a hop.", "rev-vdW-DF2": -2.07, "r²SCAN+rVV10": -2.07, "optB88-vdW": -1.92, "RPBE": -1.34}, {"member": "Ru(0001)", "note": "It has a pose 0.62 eV lower in rev-vdW-DF2 that counts as broken, though its P–P distance is only 3.10 Å, so its energy depends on where a bond is taken to end. In DFT 2 of its 3 starts didn't stay whole, and the lowest of those became 2 P*, so this minimum may be a high and short-lived one, whose energy is no guide to how strongly the face binds it.", "rev-vdW-DF2": -3.6, "r²SCAN+rVV10": -3.79, "optB88-vdW": -3.41, "RPBE": -2.76}, {"member": "Ru(10-15)", "note": "In DFT 1 of its 5 starts didn't stay whole, and the lowest of those became 2 P*, so this minimum may be a high and short-lived one, whose energy is no guide to how strongly the face binds it.", "rev-vdW-DF2": -4.18, "r²SCAN+rVV10": -4.43, "optB88-vdW": -3.92, "RPBE": -3.23}, {"member": "RuAl(100)", "rev-vdW-DF2": -1.5, "r²SCAN+rVV10": -1.31, "optB88-vdW": -1.51, "RPBE": -0.97}, {"member": "TaSi₂(10-12)", "note": "It moves an atom of the slab by 1.08 Å, so it doesn't simply lie on the face as that was cut.", "rev-vdW-DF2": -2.71, "r²SCAN+rVV10": -2.75, "optB88-vdW": -2.63, "RPBE": -1.91}, {"member": "tetragonal MoSi₂(112)", "note": "It moves distant atoms of the slab by up to 0.49 Å, so its energy may include a change of the face itself.", "rev-vdW-DF2": -2.03, "r²SCAN+rVV10": -2.06, "optB88-vdW": -1.93, "RPBE": -1.35}, {"member": "tetragonal WSi₂(112)", "note": "It moves distant atoms of the slab by up to 0.47 Å, so its energy may include a change of the face itself.", "rev-vdW-DF2": -1.99, "r²SCAN+rVV10": -2.05, "optB88-vdW": -1.88, "RPBE": -1.3}, {"member": "γ-TiAl(110)", "rev-vdW-DF2": -3.16, "r²SCAN+rVV10": -3.17, "optB88-vdW": -3.1, "RPBE": -2.41}, {"member": "δ-Ni₂Si(100)", "rev-vdW-DF2": -2.17, "r²SCAN+rVV10": -2.21, "optB88-vdW": -1.98, "RPBE": -1.43}, {"member": "θ-CuAl₂(001)", "note": "It moves distant atoms of the slab by up to 0.43 Å, so its energy may include a change of the face itself. In DFT 1 of its 4 starts didn't stay whole, and the lowest of those became 2 P*, so this minimum may be a high and short-lived one, whose energy is no guide to how strongly the face binds it.", "rev-vdW-DF2": -1.7, "r²SCAN+rVV10": -1.6, "optB88-vdW": -1.83, "RPBE": -1.28}], "agreement": {"margin": 0.05, "all methods but RPBE": {"on_each_member's_sign": {"agree": 31, "disagree": 0}, "on_each_pair's_order": {"agree": 416, "disagree": 11, "too_close_to_tell": 38}}, "all methods": {"on_each_member's_sign": {"agree": 31, "disagree": 0}, "on_each_pair's_order": {"agree": 412, "disagree": 14, "too_close_to_tell": 39}}, "r²SCAN+rVV10 against rev-vdW-DF2": {"on_each_member's_sign": {"agree": 31, "disagree": 0}, "on_each_pair's_order": {"agree": 432, "disagree": 2, "too_close_to_tell": 31}, "mean_difference": -0.0658, "mean_absolute_difference_as_percent_of_the_mean_size": 4.8, "mean_absolute_difference_in_changes_between_members_as_percent_of_their_mean_size": 16.0}, "optB88-vdW against rev-vdW-DF2": {"on_each_member's_sign": {"agree": 31, "disagree": 0}, "on_each_pair's_order": {"agree": 428, "disagree": 4, "too_close_to_tell": 33}, "mean_difference": 0.128, "mean_absolute_difference_as_percent_of_the_mean_size": 5.5, "mean_absolute_difference_in_changes_between_members_as_percent_of_their_mean_size": 9.2}, "RPBE against rev-vdW-DF2": {"on_each_member's_sign": {"agree": 31, "disagree": 0}, "on_each_pair's_order": {"agree": 424, "disagree": 4, "too_close_to_tell": 37}, "mean_difference": 0.738, "mean_absolute_difference_as_percent_of_the_mean_size": 29.6, "mean_absolute_difference_in_changes_between_members_as_percent_of_their_mean_size": 13.2}}}]}